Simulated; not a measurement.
{"formula": "MgMn5O9F", "space_group": "P1", "property": "magnetic ordering temperature, exchange couplings and magnons", "method": {"name": "r²SCAN+U (U = 1.7 eV on Mn) fit to collinear orders' energies, with a classical Monte Carlo", "program": "The DFT code and UppASD 6.0.2", "known_error": "On oxides and fluorides with a U it was mostly too low, and came within a quarter of the measured ordering temperature for 7 of 9 in our first test but only 1 of 11 in a second, where it gave 0.1 to 2 times the measured one, and it was far too high for a ferromagnetic iodide."}, "notes": ["These values belong to the calculated collinear order, which may well not be the real one, and another order would have others.", "The couplings are from the energies of collinear orders, with the relaxed crystal held. 24 runs were made, in cells of up to 32 atoms. The k-meshes have 30 to 60 points.", "The model leaves out anisotropy, which can hold a collinear order against a small gain.", "The Curie–Weiss temperature is much rougher than an ordering temperature, and can have the wrong sign where couplings compete.", "A coupling's neighbours are the number of such pairs that an atom of its first site has, on average.", "With a U the couplings and magnons may still be too strong. Classical spins order too low, which can hide that in the temperature.", "An element's sites are numbered as they come in the structure.", "The remaining notes are on the crystal's structure and ground state.", "In our tests on oxides, the gap in r²SCAN with a U missed measured ones by 0.5 eV on average, and was about as often too wide as too narrow.", "r²SCAN+U can choose the wrong magnetic order, or give one to a crystal that really has none."], "caution": "Some of these results are doubtful; see the notes after them.", "structure": {"cell": {"a": 5.01, "b": 5.201, "c": 7.954, "alpha": 70.98, "beta": 72.58, "gamma": 78.13}, "sites": [["Mg", "1a", 0, 0, 0], ["Mn", "1a", 0.1023, 0.4732, 0.2875], ["Mn", "1a", 0.2964, 0.4986, 0.8895], ["Mn", "1a", 0.4772, 0.4773, 0.4896], ["Mn", "1a", 0.6982, 0.5196, 0.0855], ["Mn", "1a", 0.8804, 0.5049, 0.6965], ["O", "1a", 0.049, 0.292, 0.1165], ["O", "1a", 0.1191, 0.6512, 0.4601], ["O", "1a", 0.203, 0.2822, 0.772], ["O", "1a", 0.3573, 0.7149, 0.0274], ["O", "1a", 0.4708, 0.3119, 0.3075], ["O", "1a", 0.5185, 0.665, 0.6554], ["O", "1a", 0.6574, 0.3063, 0.9358], ["O", "1a", 0.7755, 0.7098, 0.2245], ["O", "1a", 0.9513, 0.7248, 0.8732], ["F", "1a", 0.8142, 0.2429, 0.5335]], "relaxed_in": "r²SCAN+U (U = 1.7 eV on Mn)", "starting_structure": "a calculated one from the Materials Project"}, "values": {"curie_temperature_K": null, "mean_field_temperature_K": null, "curie_weiss_temperature_K": 91, "model_keeps_the_order": false, "magnon_bandwidth_meV": null, "mean_spins_with_what_they_induce_μB": {"Mn1": 4.0, "Mn2": 3.0, "Mn3": 4.0, "Mn4": 3.0, "Mn5": 4.0}, "chief_couplings": [{"pair": "Mn1–Mn3", "distance_Å": 2.82, "neighbours": 1, "spins": "opposed", "J_meV": -22.8}, {"pair": "Mn1–Mn3", "distance_Å": 3.06, "neighbours": 1, "spins": "opposed", "J_meV": -2.1}, {"pair": "Mn1–Mn4", "distance_Å": 2.87, "neighbours": 1, "spins": "opposed", "J_meV": -9.4}, {"pair": "Mn1–Mn4", "distance_Å": 2.95, "neighbours": 1, "spins": "opposed", "J_meV": 10.2}, {"pair": "Mn2–Mn5", "distance_Å": 2.87, "neighbours": 1, "spins": "parallel", "J_meV": -6.1}, {"pair": "Mn2–Mn5", "distance_Å": 2.93, "neighbours": 1, "spins": "parallel", "J_meV": 12.7}, {"pair": "Mn2–Mn4", "distance_Å": 2.93, "neighbours": 1, "spins": "parallel", "J_meV": 9.7}, {"pair": "Mn2–Mn4", "distance_Å": 2.93, "neighbours": 1, "spins": "parallel", "J_meV": -1.3}, {"pair": "Mn3–Mn5", "distance_Å": 2.95, "neighbours": 1, "spins": "parallel", "J_meV": 9.6}, {"pair": "Mn3–Mn5", "distance_Å": 3.01, "neighbours": 1, "spins": "parallel", "J_meV": 9.0}, {"pair": "Mn4–Mn5", "distance_Å": 2.97, "neighbours": 1, "spins": "parallel", "J_meV": 8.1}, {"pair": "Mn1–Mn2", "distance_Å": 2.99, "neighbours": 1, "spins": "opposed", "J_meV": 2.6}, {"pair": "Mn3–Mn4", "distance_Å": 3.02, "neighbours": 1, "spins": "parallel", "J_meV": 15.3}, {"pair": "Mn2–Mn3", "distance_Å": 3.07, "neighbours": 1, "spins": "parallel", "J_meV": 14.2}, {"pair": "Mn1–Mn5", "distance_Å": 3.16, "neighbours": 1, "spins": "opposed", "J_meV": 14.3}]}, "ground_state": {"method": "r²SCAN+U", "program": "dft", "energy_above_hull_meV_per_atom": 92, "magnetic_order": "ferrimagnetic", "kind_of_order_is_decided_in_this_method": false}, "notes_on_the_results": {"notes": ["They are fitted to E = −Σ J e·e over pairs of unit vectors, so a positive J favours parallel spins. There are 16 couplings, out to 5.0 Å, which take in those of longer bonds. Of the couplings, 1 is too small to tell from none, and taken as none. The fit misses the energies by 0.35 meV per spin, where those energies span 30 meV per spin. So large a misfit could hide weak couplings that matter, so the results are rough.", "All of one atom's couplings add up to: Mn1 +7.23, Mn2 +26.7, Mn3 +73.1, Mn4 +31.0, Mn5 +19.0 meV. In such a sum each counts as positive where it favours this order. In the model, parallel spins lie 2.9 meV per spin above this order, with the structure held.", "Cooled in UppASD, the model ends in a spiral or canted state, 2.6 meV per spin below this order. That gain is 14.0% of the cooled state's energy. In that state the Mn1–Mn4 pairs at 2.95 Å that are opposed in this order have a mean cosine of +0.37, and the Mn1–Mn5 pairs at 3.16 Å that are opposed in this order have a mean cosine of +0.45.", "In a classical Monte Carlo (UppASD) the cooled state orders at 33 K, against 149 K in mean field. Since that state isn't the collinear order that was calculated, neither of its temperatures is given as a value. In one direction its order has next to no stiffness, since its layers or chains are hardly coupled or since couplings cancel, and a lone layer or chain of such spins never quite orders. So the Monte Carlo's figure is only an estimate: the temperature at which the order spreads across the finite sample that was simulated, or across one of its layers. Whether and where the real crystal orders would depend on its anisotropy and on quantum fluctuations, which are left out. In a ferrimagnet the Curie–Weiss temperature describes only the susceptibility far above the transition, and says little about the transition itself.", "With the same couplings, quantum spins that all had one S would have mean-field and Curie–Weiss temperatures (S + 1)/S times as large as these classical ones. But the model's moments differ in size, and if the real spins do too, no such factor holds.", "The remaining notes are on the crystal's structure and ground state.", "Learned potentials relaxed some other structures of this formula and put them higher, and DFT didn't calculate them, so one may still be lower.", "The magnetic order is undecided, since the lowest states are too close to rank with confidence.", "The gap depends on the order: in r²SCAN+U and on the same k-points, another state, with opposed spins and no net moment, has a gap that is 0.09 eV wider."]}, "run_times": {"this_property": ["r²SCAN+U single point, 24 runs (spin-polarised): from 9 s (16 atoms, 60 k-points) to 33 s (32 atoms, 36 k-points) on 16 vCPUs (AMD EPYC), summing to 8.1 min.", "UppASD, classical Heisenberg Monte Carlo temperature scan with the model's ground state (5 spins and 15 couplings per cell, supercells of some thousands of spins): 2.6 min on 16 vCPUs (AMD EPYC).", "Together these used 2.9 vCPU-hours."]}}